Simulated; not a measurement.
{"formula": "Rb(H2SeO3)(HSeO3)", "space_group": "P2_12_12_1", "property": "relaxed structure and ground state", "method": {"name": "B3LYP", "program": "dft", "in_general": "The crystal is relaxed with density functional theory in a plane-wave PAW code, using B3LYP, a hybrid functional that was fitted to molecules, with a fifth of exact exchange, with spin. DFT starts from a learned potential's guess (PET-MAD or PET-OMat) where that lies near the starting structure, and from the starting structure too where the guess goes far. A few collinear magnetic orders are tried wherever a moment survives, and the relaxation keeps the starting symmetry unless such an order lowers it. All this is at 0 K, for perfectly ordered crystals, without zero-point energy, spin–orbit coupling, a Hubbard U or long-range dispersion forces. Here r²SCAN relaxes each crystal first and searches its magnetic orders. B3LYP then relaxes it again on a coarser k-mesh, and its energy is corrected to the usual mesh by the change that r²SCAN shows between the two. In HSE06, where we tested it, that leaves an error of about 2 meV per atom in an insulator, and up to 20 in a metal. Where both functionals give a crystal no moments and a gap of over 0.15 eV, and r²SCAN shows that the coarser mesh displaces its structure, that is corrected in the same way."}, "structure": {"cell": {"a": 6.109, "b": 6.625, "c": 18.287}, "sites": [["Rb", "4a", 0.0207, 0.0223, 0.3389], ["H", "4a", 0.0177, 0.233, 0.7181], ["H", "4a", 0.1723, 0.0415, 0.1359], ["H", "4a", 0.2374, 0.693, 0.5112], ["Se", "4a", 0.0204, 0.9284, 0.9938], ["Se", "4a", 0.0505, 0.4442, 0.8523], ["O", "4a", 0.0038, 0.4426, 0.4146], ["O", "4a", 0.0695, 0.7012, 0.8267], ["O", "4a", 0.1733, 0.3201, 0.7858], ["O", "4a", 0.2179, 0.5606, 0.5369], ["O", "4a", 0.2241, 0.9016, 0.6744], ["O", "4a", 0.2234, 0.0853, 0.9716]], "relaxed_in": "B3LYP", "starting_structure": "a measured one from the Crystallography Open Database", "before_relaxation": {"space_group": "P2_12_12_1", "cell": {"a": 5.899, "b": 6.243, "c": 17.909}, "sites": [["Rb", "4a", 0.0121, 0.0163, 0.3322], ["H", "4a", 0.0215, 0.252, 0.7205], ["H", "4a", 0.1486, 0.0346, 0.1354], ["H", "4a", 0.232, 0.7093, 0.5114], ["Se", "4a", 0.0191, 0.9187, 0.9914], ["Se", "4a", 0.0337, 0.4536, 0.855], ["O", "4a", 0.027, 0.4393, 0.4147], ["O", "4a", 0.0588, 0.7203, 0.8285], ["O", "4a", 0.1729, 0.3248, 0.7889], ["O", "4a", 0.2067, 0.5674, 0.5417], ["O", "4a", 0.2417, 0.9059, 0.6752], ["O", "4a", 0.2425, 0.0708, 0.9733]]}}, "values": {"volume_Å3_per_atom": 15.42, "density_g_per_cm3": 3.07, "formation_energy_eV_per_atom": -1.039, "band_gap_eV": 5.97, "least_direct_gap_eV": 6.07, "magnetic_order": "none"}, "measured": ["Measured at an unlisted temperature: a = 5.899 Å, b = 6.243 Å and c = 17.909 Å (Kristallografiya 22, 69, 1977; COD 1530500). The relaxed volume is 12.2% larger. In the measured cell, the relaxed fractional coordinates put every atom within 0.15 Å of its measured place."], "notes_on_the_results": {"notes": ["Relaxed Rb(H₂SeO₃)(HSeO₃): space group P2_12_12_1, 48 atoms in the primitive cell, 15.42 Å³ per atom, 3.07 g/cm³", "Neighbours: Rb has 8 O at 2.97 to 3.43 Å [2 more O at 4.05 to 4.08 Å]. H1, H2 and H3 have 1 O at 1.00 to 1.02 Å, and face 1 O at 1.56 to 1.66 Å (O–H···O 171 to 178°). Se1 and Se2 have 3 O at 1.65 to 1.79 Å [SeO₃ trigonal pyramid]. O1 and O6 have 1 H at 1.56 to 1.66 Å on another atom, 1 Se at 1.67 to 1.69 Å and 1 Rb at 2.97 to 3.11 Å. O2 and O4 have 1 H at 1.00 Å, 1 Se at 1.77 to 1.79 Å and 1 Rb at 2.98 to 3.11 Å. O3 has 1 Se at 1.65 Å and 2 Rb at 3.10 and 3.29 Å. O5 has 1 H at 1.02 Å, 1 Se at 1.77 Å and 2 Rb at 3.35 and 3.43 Å.", "Formation energy: −1.039 eV per atom, from bcc Rb (space group Im-3m), H₂ molecules, trigonal Se (space group P3_121) and O₂ molecules.", "Magnetism: no moments.", "r²SCAN had relaxed the crystal to 13.84 Å³ per atom.", "Band gap (B3LYP): 5.97 eV, indirect, from the zone-boundary point k = (0, 0.5, 0.5) to a point near k = (0.4, 0, 0). The least direct gap is 6.07 eV, at a point near k = (0.13, 0, 0). On this structure r²SCAN's gap is 4.57 eV, and its least direct gap is 4.68 eV. Here k is in the reciprocal axes of the conventional cell."]}, "run_times": {"this_calculation": ["The learned potential PET-MAD, first guess at the structure, which DFT may not use (48 atoms): 28 s on 4 vCPUs (AMD EPYC).", "r²SCAN single point, 3 runs (48 atoms): from 21 s (72 k-points) to 45 s (18 k-points, spin-polarised) on 16 vCPUs (AMD EPYC), summing to 95 s.", "r²SCAN single point (48 atoms, 9 k-points): 16 s on 4 vCPUs (AMD EPYC).", "r²SCAN relaxation (48 atoms, 18 k-points, 7 steps): 54 s on 16 vCPUs (AMD EPYC).", "B3LYP relaxation (48 atoms, 9 k-points, 11 steps): 5.2 min on 16 vCPUs (AMD EPYC).", "r²SCAN single point with band energies, 2 runs (48 atoms, 12 k-points): 42 s (bands at 29 k-points) and 75 s (bands at 37 k-points) on 16 vCPUs (Intel Xeon).", "B3LYP single point with band energies (48 atoms, 9 k-points, bands at 3 k-points): 1.8 min on 16 vCPUs (AMD EPYC).", "Together these used 3.1 vCPU-hours."]}}